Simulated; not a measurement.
{"material": "AlN with Sc on 50% of the cation sites, as a (0001) film at 0% biaxial strain", "series": ["AlN with n Sc on cation sites, in a cell of 48 formula units, as a film at 0% strain: the number n changes", "AlN with 24 Sc on cation sites, in a cell of 48 formula units, as a film: the strain changes"], "method": "Plane-wave PAW DFT in our DFT code, with static nuclei, in a neutral periodic cell of 48 formula units, Al24Sc24N48. Structures were searched with the learned potential PET-MAD, which also proposed the steps, and relaxed on r²SCAN+rVV10's forces at the k-point (¼, ¼, ¼). Values in r²SCAN, PBEsol and LDA are each relaxed again in that functional, on its own lattice, and HSE06's are single points on the r²SCAN+rVV10 structures. Energies, gaps and charges are taken on four k-points that include Γ, after a search for lower electronic states, which also tries spin in the main method, and in the others if the gap is narrow. A gap is between the last filled and the first empty level there, a defect's included. The smooth cutoff is centred at 570 eV, or 510 eV in HSE06. The film is a bulk cell with no surfaces, whose plane is held at this strain from the same composition's stress-free wurtzite phase (positive is tensile). Its height is free. The cations are in one fixed quasi-random arrangement. VASP 6.6.1 repeated the r²SCAN+rVV10 points at (¼, ¼, ¼) and 600 eV. Coordinations are Hoppe's effective ones, with their weighted bond lengths. The layered structure is the wurtzite's own cell, relaxed with each column's mean buckling held at zero, so it needn't be a minimum. Two cells' levels are lined up by the mean electrostatic potential at their N atoms. There is no vibrational, surface or interface energy.", "known_errors": ["The checks against measurements give mean differences, for r²SCAN+rVV10 unless another method is named. Our marks were set beforehand. A value's is in brackets, and changes between compositions or stresses have to be within 50% of their size, with 80% going the right way.", "The lattice constant a, against AlScN and GaScN films: 0.8% off on 13 values (mark 1%); the changes are 31% off; 9 of 9 go the right way. This met our marks.", "The ratio c/a, against AlScN, AlBN, GaScN and ZnMgO films: 0.9% off on 20 values (mark 1.5%); the changes are 33% off; 12 of 12 go the right way. This met our marks.", "The HSE06 gap, against AlScN, AlBN, AlYN and ZnMgO films: 12% off on 13 values (mark 10%); the changes are 39% off; 7 of 8 go the right way. This missed our marks.", "The dopant's share past which rock salt is lower than wurtzite, against where it first appears in films: 33% off on 4 values (mark 25%). This missed our marks. It's 49% against 35 to 40% in AlScN, 37% against 58% in ZnMgO, and 19% against 30% in AlCrN.", "Other dopants weren't checked, nor the effects of vacancies or strain.", "VASP's r²SCAN+rVV10 differs by 1% on 7 energies (of 339 meV per formula unit on average).", "In undoped crystals, on 33 energies (of 350 meV per formula unit on average), the differences from the RPA are 3% for r²SCAN+rVV10, 5% for r²SCAN, 9% for PBEsol, 6% for LDA and 4% for HSE06.", "A doped cell's stress-free phases are searched twice, the second time harder. So a lower form may remain.", "Another quasi-random arrangement of the dopants changed 36 energies between phases by 5% on average, and 27 meV per formula unit at most."], "doubts": ["Some of these results are doubtful; see the notes after them."], "energy_over_the_wurtzite_phase_meV_per_formula_unit": {"layered hexagonal (held flat)": {"r²SCAN+rVV10": 76.9, "r²SCAN": 100.6, "HSE06": 77.1, "r²SCAN+rVV10 in VASP": 75.2, "methods_agree_on_the_sign": "yes among these, but the wurtzite phase isn't kept in PBEsol and LDA"}}, "lowest_of_these": {"r²SCAN+rVV10": "wurtzite", "r²SCAN": "wurtzite", "HSE06": "wurtzite", "r²SCAN+rVV10 in VASP": "wurtzite"}, "changes": {"from": "AlN with Sc on 50% of the cation sites, stress-free", "the layered hexagonal (held flat) phase's energy over the wurtzite phase's, in meV per formula unit": {"r²SCAN+rVV10": 64.1, "r²SCAN": 79.4, "HSE06": 65.1, "methods_agree_on_the_sign": "yes among these, but the wurtzite phase isn't kept in PBEsol and LDA", "note": "The other case's record lists a doubt on this."}, "the wurtzite phase's gap, in eV": {"r²SCAN+rVV10": 0.0, "r²SCAN": 0.0, "HSE06": 0.0, "methods_agree_on_the_sign": "too close to tell among these, but the wurtzite phase isn't kept in PBEsol and LDA", "note": "The other case's record lists a doubt on this."}, "the wurtzite phase's last filled and first empty levels, in eV": {"HSE06": [0.0, 0.0]}}, "phases": {"wurtzite": {"search": "PET-MAD relaxed 17 starts, of which 17 kept this phase, and r²SCAN+rVV10 refined 1.", "r²SCAN+rVV10": {"a_A": 3.385, "c_A": 4.816, "c_over_a": 1.423, "mean_u": 0.4207, "least_and_most_buckling_of_a_column_A": [0.19, 0.52], "volume_per_cation_site_A3": 23.89, "by_element": {"Al": {"coordination": 3.9, "bond_A": 1.914, "bader_charge_e": 2.49}, "Sc": {"coordination": 4.1, "bond_A": 2.097, "bader_charge_e": 1.88}, "N": {"coordination": 3.8, "bond_A": 1.985, "bader_charge_e": -2.19}}, "mean_stress_in_the_plane_GPa": 0.0}, "r²SCAN": {"a_A": 3.377, "c_A": 4.88}, "gap_eV": {"r²SCAN+rVV10": 2.78, "r²SCAN": 3.04, "HSE06": 3.6}}, "layered hexagonal (held flat)": {"r²SCAN+rVV10": {"a_A": 3.385, "c_A": 4.458, "c_over_a": 1.317, "mean_u": 0.5, "least_and_most_buckling_of_a_column_A": [0.0, 0.0], "volume_per_cation_site_A3": 22.11, "by_element": {"Al": {"coordination": 3.9, "bond_A": 1.915, "bader_charge_e": 2.51}, "Sc": {"coordination": 4.6, "bond_A": 2.085, "bader_charge_e": 1.86}, "N": {"coordination": 4.1, "bond_A": 1.99, "bader_charge_e": -2.19}}, "mean_stress_in_the_plane_GPa": -14.9}, "r²SCAN": {"a_A": 3.377, "c_A": 4.484}, "gap_eV": {"r²SCAN+rVV10": 1.28, "r²SCAN": 1.3, "HSE06": 2.03}, "last_filled_and_first_empty_levels'_shifts_from_the_wurtzite_phase_eV": {"HSE06": [0.98, -0.59]}}}, "r²SCAN+rVV10_structure_of_the_wurtzite_phase": {"cell_A": [[10.154, 0.0, 0.0], [0.0, 11.725, 0.0], [0.0, 0.0, 9.632]], "fractional_positions": {"Al": "0.9944 0.0057 0.0048; 0.1649 0.2421 0.0033; 0.9969 0.0120 0.5057; 0.1500 0.2547 0.5080; 0.9940 0.1746 0.7599; 0.1553 0.4096 0.7596; 0.9918 0.6639 0.2628; 0.9899 0.4919 0.5140; 0.9942 0.6590 0.7473; 0.3383 0.1771 0.2667; 0.5033 0.4112 0.2663; 0.5135 0.2501 0.5096; 0.5134 0.9218 0.2610; 0.5078 0.9212 0.7504; 0.8334 0.2511 0.0004; 0.6727 0.0064 0.5106; 0.8336 0.2500 0.5127; 0.6744 0.1681 0.7568; 0.8292 0.4130 0.7551; 0.6646 0.4924 0.0038; 0.8332 0.9118 0.2675; 0.6793 0.4985 0.5085; 0.8320 0.7382 0.5083; 0.6774 0.6600 0.7613", "Sc": "0.9970 0.1651 0.2433; 0.1579 0.4114 0.2388; 0.9909 0.4967 0.9854; 0.1580 0.7522 0.9986; 0.1607 0.9241 0.2435; 0.1519 0.7509 0.4907; 0.1636 0.9246 0.7447; 0.3387 0.0096 0.0025; 0.5006 0.2540 0.9912; 0.3409 0.0056 0.4853; 0.3298 0.1725 0.7303; 0.5081 0.4194 0.7325; 0.3345 0.4922 0.9939; 0.5038 0.7517 0.9866; 0.3349 0.6669 0.2500; 0.3247 0.4875 0.4905; 0.5151 0.7516 0.5010; 0.3282 0.6653 0.7369; 0.6789 0.9992 0.9915; 0.6660 0.1634 0.2470; 0.8280 0.4176 0.2498; 0.8407 0.7534 0.9945; 0.6706 0.6643 0.2389; 0.8390 0.9168 0.7284", "N": "0.9798 0.9945 0.2032; 0.1791 0.2362 0.2004; 0.9926 0.1705 0.4591; 0.1409 0.4098 0.4556; 0.0008 0.0227 0.7002; 0.1443 0.2571 0.7032; 0.9973 0.1686 0.9615; 0.1605 0.3993 0.9624; 0.9922 0.5131 0.1995; 0.1518 0.7459 0.2289; 0.9830 0.6508 0.4619; 0.1531 0.9297 0.4642; 0.9951 0.4938 0.7172; 0.1482 0.7480 0.7120; 0.9998 0.6642 0.9410; 0.1580 0.9305 0.9749; 0.3539 0.0131 0.2322; 0.4915 0.2561 0.2141; 0.3325 0.1899 0.4715; 0.5195 0.4112 0.4707; 0.3468 0.9946 0.7063; 0.5180 0.2446 0.7088; 0.3227 0.1760 0.9447; 0.5105 0.4229 0.9457; 0.3426 0.4894 0.2294; 0.5011 0.7648 0.2156; 0.3342 0.6664 0.4772; 0.5225 0.9249 0.4586; 0.3142 0.4879 0.7148; 0.5201 0.7526 0.7239; 0.3294 0.6655 0.9649; 0.5042 0.9219 0.9461; 0.6759 0.9865 0.2108; 0.8314 0.2517 0.1950; 0.6734 0.1668 0.4651; 0.8326 0.4102 0.4683; 0.6627 0.0091 0.7099; 0.8324 0.2515 0.7107; 0.6791 0.1716 0.9567; 0.8168 0.4071 0.9537; 0.6499 0.4904 0.2006; 0.8462 0.7564 0.2141; 0.6808 0.6551 0.4554; 0.8361 0.9152 0.4728; 0.6847 0.5065 0.7034; 0.8337 0.7352 0.7070; 0.6743 0.6513 0.9635; 0.8519 0.9222 0.9409"}}, "notes_on_the_results": {"doubts": ["In PBEsol the stress-free wurtzite phase wasn't kept, so it has no film.", "In LDA the stress-free wurtzite phase wasn't kept, so it has no film."]}, "run_times": ["one phase's search with PET-MAD, and its r²SCAN+rVV10 relaxations in our DFT code (96 atoms): 191 s on 4 vCPUs (AMD EPYC).", "one phase's search with PET-MAD, and its r²SCAN+rVV10 relaxations in our DFT code (96 atoms): 192 s on 8 vCPUs (AMD EPYC).", "one phase's r²SCAN+rVV10 relaxations in our DFT code as a clamped film, with starts and steps from PET-MAD (96 atoms): 182 s on 4 vCPUs (AMD EPYC).", "one route's r²SCAN+rVV10 relaxations and elastic bands in our DFT code, with starts and steps from PET-MAD (96 atoms): 568 s on 8 vCPUs (AMD EPYC).", "r²SCAN+rVV10 single points in our DFT code, with a search for lower electronic states and Bader charges (96 atoms): 258 s on 16 vCPUs (AMD EPYC).", "the phases, bands and saddle relaxed again in r²SCAN, in our DFT code, with steps from PET-MAD (96 atoms): 525 s on 8 vCPUs (AMD EPYC).", "r²SCAN single points in our DFT code, with a search for lower electronic states (96 atoms): 204 s on 16 vCPUs (Intel Xeon).", "the phases, bands and saddle relaxed again in PBEsol, in our DFT code, with steps from PET-MAD (96 atoms): 68 s on 8 vCPUs (AMD EPYC).", "the phases, bands and saddle relaxed again in LDA, in our DFT code, with steps from PET-MAD (96 atoms): 73 s on 8 vCPUs (AMD EPYC).", "HSE06 single points in our DFT code, with a search for lower electronic states (96 atoms): 63 s on one H200."]}